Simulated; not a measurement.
{"film": "MoSi2", "face": "tetragonal MoSi₂(110)", "precursor": "MoI4", "co_reactants": ["SiHCl3", "H2"], "about": "A calculated cycle of thermal atomic layer deposition (ALD), in growth on one face of the film itself, so it says nothing of nucleation on another material. Its values are calculated, and use a measurement only where they say so. The precursor and the process may never have been tried, and volatility wasn't calculated. * marks an adsorbed species, (g) a gas and (s) a solid. Formulas show which atoms are joined, and no multiple bonds.", "caveat": "In rev-vdW-DF2's tests of this slab with Cl, CO and an adatom, a finer k-mesh than the energies' moved an energy of adsorption by up to 0.005 eV (0.2%), a wider cell (where the site was the same) by 0.007 eV (0.3%), and more held layers by 0.04 eV (2.1%), where the percentages are of those energies' mean size. The film is taken to be this form of the crystal, though it may grow in another, or be amorphous.", "series": ["Thermal ALD on tetragonal MoSi₂(110) with SiHCl3 and then H2, in which the metal's precursor changes", "Thermal ALD on tetragonal MoSi₂(110) from MoI4, in which the co-reactant changes", "Thermal ALD from MoI4 and SiHCl3 and then H2, in which the film or its face changes"], "conditions": "MoI4 at 10 Pa for 2 s, then SiHCl3 at 100 Pa for 10 s, then H2 at 100 Pa for 10 s, each followed by 5 s in vacuum.", "method": {"slab": "The slab was cut from the crystal at rev-vdW-DF2's lattice (a = 3.215, c = 7.867 Å), and is 6.8 Å thick, with its lowest 50% of atoms held and Mo and Si outermost. In rev-vdW-DF2 its surface energy is 8% above that of the lowest face that was tried, (112), at chemical potentials midway between those of the film's equilibria with its two neighbouring solids.", "dft": "Plane-wave PAW DFT in our DFT code. Each adsorbed fragment and each step was calculated alone on a slab about 11 to 14 Å wide. Learned potentials proposed poses and paths, and rev-vdW-DF2 gave the structures and the adsorbates' harmonic vibrations. r²SCAN+rVV10, optB88-vdW and RPBE are single points on those. optB88-vdW is close kin to rev-vdW-DF2, so their agreement shows little. RPBE has no dispersion, and can leave a molecule unbound on those structures, which acts as a false barrier to its landing, so its kinetics means little for bulky precursors.", "network": "The steps were listed by rule: the loss of each ligand, the scissions of small fragments, chosen transfers of H and of ligands, and the ways to volatile products. A step outside that list may be faster. A metal complex or silane that any of our cycles doses is taken only in the pose in which it lands, even where a step makes it on the face. Some have a form that is lower by 0.2 to about 2 eV, so such a step can be far too slow.", "rates": "Harmonic transition-state theory, on the adsorbates' own modes less a saddle's lowest, with those under 50 cm⁻¹ raised to that, and ideal gases with their full entropy. There's no tunnelling, and equivalent paths count once. Diffusion and a molecule's landing in its adsorbed state are assumed to have no barrier. An atom joins or leaves a solid, with no barrier, as a bare adatom. On a flat face a lone one usually lies well above the solid, so the last ligand may leave more easily at a real step or island. A metal atom can also do so with one of the face's O, as at a kink, and in a further run with one halogen. Either can give etching, which may or may not be real. Where DFT's layers of a compound film's own elements, or of Al or Zn, gather into islands, atoms also pass straight between those and the solids, which can speed etching as well as growth, though a step's values are a lone adatom's. Other atoms first have to leave theirs.", "simulation": "Our own mean-field rate equations, with 15 sites a nm² and nothing fitted to measurements, ran from the clean face for up to 100 cycles. Residues can go on building up for thousands, so even a growth that isn't marked as still changing may later fall, or stop. By-products never return, one with a metal, Si or B but no C or H leaves no faster than its vapour pressure in that functional allows (where it isn't also a reactant, and the calculated solids and 100 Pa of O2 can make it up; RPBE's is often many powers of ten above the others', and can give false etching), and the face keeps its structure. In a cycle, residues stay on top and block the face, and a solid that their chemical potentials favour is only noted. The precursor was also run by itself, on the steps that all its cycles on this face share, and once more with its metal's carbides, nitrides, oxides and phosphides free to grow and one atomic layer of the film within reach. Any carbon of its own can also become graphite, with no barrier, in a third such run, and in no other. In those three its own O, and its N except on a nitride, are crowded as its other fragments are. No other solid has a surface of its own, so the model can miss the growth of an oxide that ends a real window. The cycles ended sooner only where they repeated exactly, or were very slow to integrate. Any others are marked as still changing if their deposit varied by over 5% plus 0.005 atoms a nm² in the last 30, unless they swing. A swing's mean can depend on the time steps. The metal and each calculated compound of the film's two elements can grow, with no barrier to nucleation or to mixing, though a bare metal atom reaches a compound only through its pure solid, and one atomic layer of the earlier film can react in each cycle, or in the whole of a reactant's run by itself. Many windows rest on that depth. Si or B that nothing takes up stays adsorbed, so its dose limits itself by assumption. Bare foreign adatoms that are under 1e-20 a site name no solid, unless the face also holds islands of them, or bare carbon chains.", "crowding": "A fragment's binding weakens as in DFT's layers of it, or of one with the same two or more atoms other than H, and steeply beyond the densest, which a small cell can make too sharp for a large ligand. Any other, and NH3, is raised by the layer's spreading pressure times its van der Waals footprint, and if it's volatile by at most its binding. Any attraction in DFT's layers is left out, unless single atoms gather into islands. A gas with a calculated vapour pressure counts as volatile above 1e-4 Pa, a sharp switch that can itself start or stop the growth. Only this cycle's own layers lend their curves, so another cycle on this face may crowd the same fragment differently. A molecule that may lie on top of the layer takes almost no room, so one that evaporates slowly can pile up past a layer. A metal complex's saddle is raised as its reactants are, and any other by the mean of its two sides. There are no hydrogen bonds between unlike species, so NH3 and H2O are hindered too much. In 5678 of our rev-vdW-DF2 calculations of a fragment or a saddle in a layer of another, made after this rule was chosen, the mean rise was 0.52 eV, and 0.80 eV by this rule, whose mean error was 0.50 eV (77% of the rises' mean size). 40% of those layers were of O, CO, Cl or F, and 75% on pure metals. A full layer can jam, since a step's products need their whole size in it, which can give a false lack of growth. Growth can be very sensitive to those sizes: making one residue 7% smaller cut one cycle's a hundredfold, and giving fragments that differ only in H their own sizes, in place of one, moved some onsets by over 200 K, in several functionals alike. The model also assumes that H crowds only H, that bare metal atoms crowd only each other, that a co-reactant's own O, N, halogen, Si, B, Al or Zn species crowd only each other (but for O beside a halide or oxide precursor), and that all the rest crowd each other. In DFT's layers those groups do crowd each other. The assumption stands in for a real layer's defects and for reactions on top of it, so the groups' amounts can add up to more than a real face holds. One further run has a single group."}, "checks_against_measurements": ["This model missed our pass mark against published processes (70% of each outcome right, and temperatures within 50 K, better than guessing their median and 75% in order). So did an earlier version, whose cases guided its changes. It ran at its own doses, on flat faces, and is fitted to no case, but wasn't built blind to any. Growth counted, self-limited or not, at any temperature that the paper tried, unless one foreign solid stayed favoured. The figures are rev-vdW-DF2's. Its new cases are too few for a pass. Of 6 processes that grew the metal, it grew it in 3, but all of those are just old cases with one more dose. In 6 that grew an oxide or a nitride, it grew no metal, but nothing else either. For 7 precursors, its temperatures of decomposition were a mean 219 K from the published ones (42% of the absolute temperature; +162 K with its sign), or 120 K (23%; +40 K) if their carbon can become graphite, against 85 K for guessing their median. Many of the published ones are only upper bounds, and one is disputed. On the old cases, which are no test of the changes, it grew the metal in 19 of the 24 that did (RPBE in 4, and rev-vdW-DF2 in 2 if every adsorbate crowds every other), and wrongly in 3 of the 11 that didn't. It was off by 78 K (16%; +58 K) in 18 lowest reported temperatures of growth, against 47 K for guessing, and by 267 K (50%; +255 K) in 8 of decomposition, or 126 K (24%; +37 K) with graphite, against 86 K. Temperatures outside 50 to 650 °C count as those ends, and without graphite 9 of the 15 precursors didn't decompose below 650 °C. Most of the processes that grew the metal burn the ligands of Ru, Rh or Ir, and none confirms the model's growth from a chloride, or of a silicide or an aluminide.", "The model also missed our pass mark on published processes for Co, Cu, Ni, Pt, W and four nitrides, with no silicide or aluminide among them. They were listed beforehand, but the model was then changed after runs on closely related cycles, and a few weren't calculated. In rev-vdW-DF2 it grew the metal in 13 of 15 that did (7 if every adsorbate crowds every other, and 4 in RPBE), though two of those were only a Cu precursor's own decomposition. The count stayed at 13 until more of nitrogen's steps were added, which made it 14, but that came after these results had been seen, so the gain is no test. It grew the metal in just 2 of 12 more that had been set aside as poorer tests. It grew a conducting nitride in 2 of 10 that did, and only from 450 °C. Of 28 that gave an oxide, another nitride or nothing, it wrongly grew the conductor in 11 (4 with that crowding), and nothing in 14. With O₂ or O₃ as the only co-reactant, all 12 processes of Co, Cu, Ni and W really gave oxides, but it gave the metal in 7. It was off by a mean 122 K (23% of the absolute temperature; +89 K with its sign) in 11 lowest reported temperatures of growth, most of all on the nitrides, against 79 K for guessing their median. In 11 temperatures of decomposition, many only bounds and none on Cu or Ni, it was off by 264 K (51%; +264 K), or 135 K (26%; +84 K) with graphite, against 66 K. Those figures count as 650 °C the 2 that didn't grow below that, and the 7 that didn't decompose (1 with graphite).", "Against the tabulated enthalpies of 26 whole reactions of 12 precursors (halides, carbonyls and RuO₄), for each molecule of precursor, the mean absolute error was 1.57 eV (47% of the mean size) in rev-vdW-DF2, 1.59 (47%) in r²SCAN+rVV10, 1.94 (57%) in optB88-vdW and 1.76 (52%) in RPBE. Every one was too far uphill in every method, so the methods' spread doesn't show this error. VASP repeated three of them in all but RPBE, and was a further 0.05 to 0.36 eV uphill (2% to 13% of the error). In rev-vdW-DF2, 93 differences between them of over 0.3 eV (5.1 on average) were 15% off, and 95% had the right sign. So rev-vdW-DF2 missed our pass mark (0.5 eV and 15%). For 3 that burn two precursors' ligands, the mean absolute error was 5.53 eV (8.9% of the mean size) in rev-vdW-DF2, 4.46 (7.1%) in r²SCAN+rVV10, 5.67 (9.1%) in optB88-vdW and 4.88 (7.8%) in RPBE. So rev-vdW-DF2 missed our pass mark (the same).", "Against 15 barriers of small molecules on Ru, Rh, Ir and NiAl, derived from measurements (three are those of functionals that match molecular beams, one of them RPBE), the mean absolute error was 0.41 eV (46% of the mean size) in rev-vdW-DF2, 0.50 (55%) in r²SCAN+rVV10, 0.35 (39%) in optB88-vdW and 0.16 (18%) in RPBE. On average rev-vdW-DF2 put the 7 from the gas 0.56 eV (77%) too low, the 5 splittings on the surface 0.29 eV (31%) too low and the 3 recombinations 0.28 eV (22%) too high. In rev-vdW-DF2, 29 differences between them of over 0.2 eV (0.87 on average) were 58% off, and 86% had the right sign. So rev-vdW-DF2 missed our pass mark (0.2 eV and 25%, with differences under 50% off and 85% right in sign). RPBE met it. Trends between faces are barely tested. No measured case had a halogen, a precursor or a large ligand, or was on Mo or a silicide.", "Against 9 binding energies of H, O and small molecules on Ru, Rh and Ir, derived from measurements, the mean absolute error was 0.33 eV (29% of the mean size) in rev-vdW-DF2, 0.49 (43%) in r²SCAN+rVV10, 0.33 (29%) in optB88-vdW and 0.29 (25%) in RPBE. In rev-vdW-DF2, all of them were too strong. RPBE's error is mostly that of NH₃ and two alkanes, which it binds too weakly or not at all. In rev-vdW-DF2, 7 differences between them of over 0.2 eV (0.61 on average) were 25% off, and 100% had the right sign. So rev-vdW-DF2 missed our pass mark (0.2 eV and 25%, with differences under 50% off and 85% right in sign). Trends between faces are barely tested. No measured case had a halogen, a precursor or a large ligand, or was on Mo or a compound."], "this_network": {"fragments": 48, "steps": {"with a saddle": 57, "with no saddle on their lowest proposed path": 7, "with an estimated top": 3, "dropped, since a fragment of theirs falls apart by itself": 2}, "layers": 8}, "how_steps_are_given": "Each functional's list is the reaction energy and the barrier (electronic, in eV), and log10 of the rate constant per second at 200, 300 and 400 °C. All are for the bare face, and count from reactants that lie apart, so crowding changes them. A rate is the constant times each reactant's coverage, and a landing's is for one site at its dose's pressure. The bonds and the prefactor are rev-vdW-DF2's, and the prefactor goes with the electronic barrier at 300 °C. The lists of fastest steps rank only scissions, chosen transfers and desorption, and not additions or most other reverse steps, which may be faster.", "cycle": {"simulation": "rev-vdW-DF2's at 300 °C", "outcome": "self-limited growth", "its last cycle's balance for each Mo atom, to two figures, without traces but with side reactions, which an endless supply of gas can make huge": "MoI4(g) + 5600 SiHCl3(g) → MoSi2(s) + 2800 SiCl4(g) + 3.8 SiCl3I(g) + 0.046 SiCl2I2(g) + 3.3 SiH2Cl2(g) + 2800 SiCl2(g) + 2800 H2(g) + 0.25 HCl(g)", "route": "One closed route along that cycle's net flows, for one unit of MoSi2. Others run beside it, so its net reaction needn't be the balance. On balance this route takes up no H2.", "net": {"reaction": "MoI4(g) + 12 SiHCl3(g) → MoSi2(s) + 6 SiCl4(g) + 4 SiCl3I(g) + 6 H2(g)", "electronic energy, and free energy at 200, 300 and 400 °C with each gas at 1 bar, in eV": {"rev-vdW-DF2": [-2.78, -3.68, -3.82, -3.96], "r²SCAN+rVV10": [-2.55, -3.45, -3.59, -3.73], "optB88-vdW": [-2.07, -2.96, -3.1, -3.25], "RPBE": [-1.53, -2.43, -2.57, -2.71]}, "agreement": "The functionals agree on the sign at 300 °C, where they differ by up to 1.25 eV, or 38% of its mean size.", "by_other_methods": {"about": "Enthalpy at 298 K, partly from measurement. The gases and the solid's free atoms are in each method, in Gaussians, with rev-vdW-DF2's vibrations. The atoms condense by their elements' measured enthalpies of sublimation (CRC Handbook, 2000), and a compound forms from its elements in rev-vdW-DF2. It has no spin–orbit coupling, whose lowering of a heavy atom would put deposition further downhill. No rate or simulation uses it. Against the tabulated enthalpies of 12 reductions of gaseous halides and oxides by H₂, the mean absolute error was 0.46 eV (20% of the mean size) in ωB97M-V, 0.55 (23%) in ωB97M(2) and 0.35 (15%) in CCSD(T). So ωB97M-V missed our pass mark (0.5 eV and 15%). On the 26 reactions by which the slabs' methods were checked, the mean absolute error was 0.72 eV (21% of the mean size) in ωB97M-V, 0.85 (25%) in ωB97M(2) and 0.32 (9.4%) in CCSD(T). On the 3 that burn ligands, the mean absolute error was 1.68 eV (2.7% of the mean size) in ωB97M-V, 1.68 (2.7%) in ωB97M(2) and 0.32 (2.1%) in CCSD(T) (on the 1 that gave a value). No scored case had Rh or Ir.", "enthalpy_at_25_°C_eV": {"CCSD(T)": -3.83, "ωB97M-V": -3.99, "ωB97M(2)": -3.42}}}, "doses": [{"dose": "MoI4", "sum": "MoI4(g) → MoI4*", "steps": [{"step": "MoI4(g) → MoI4*", "rev-vdW-DF2": [-6.08, 0.0, 3.5, 3.5, 3.4], "r²SCAN+rVV10": [-6.12, 0.0, 3.5, 3.5, 3.4], "optB88-vdW": [-5.9, 0.0, 3.5, 3.5, 3.4], "RPBE": [-3.82, 0.0, 3.5, 3.5, 3.4]}]}, {"dose": "SiHCl3", "sum": "MoI4* + 12 SiHCl3(g) → MoSi2(s) + 6 SiCl4(g) + 4 SiCl3I(g) + 6 H2(g)", "steps": [{"step": "SiHCl3(g) → SiHCl3*", "times": "12", "rev-vdW-DF2": [-1.82, 0.0, 4.8, 4.8, 4.8], "r²SCAN+rVV10": [-1.82, 0.0, 4.8, 4.8, 4.8], "optB88-vdW": [-1.77, 0.0, 4.8, 4.8, 4.8], "RPBE": [-0.67, 0.0, 4.8, 4.8, 4.8]}, {"step": "SiHCl3* → SiCl3* + H*", "times": "12", "rev-vdW-DF2": [0.02, 0.16, 10.7, 11.0, 11.1], "r²SCAN+rVV10": [0.17, 0.23, 10.0, 10.4, 10.6], "optB88-vdW": [0.01, 0.16, 10.7, 10.9, 11.1], "RPBE": [0.16, 0.21, 10.2, 10.5, 10.8], "bonds_at_the_saddle": "Si–H 2.70 Å", "log10_prefactor": 12.3}, {"step": "MoI4* + SiCl3* → MoI3* + SiCl3I*", "rev-vdW-DF2": [0.77, 0.86, 3.7, 5.3, 6.4], "r²SCAN+rVV10": [1.0, 1.0, 2.9, 4.8, 6.2], "optB88-vdW": [0.7, 0.76, 4.8, 6.2, 7.2], "RPBE": [0.65, 0.99, 2.3, 4.1, 5.4], "bonds_at_the_saddle": "Mo–I 3.68 Å, I–Si 2.93 Å", "log10_prefactor": 12.8}, {"step": "SiCl3* → SiCl2* + Cl*", "times": "2", "rev-vdW-DF2": [-0.19, 0.05, 12.5, 12.6, 12.7], "r²SCAN+rVV10": [-0.36, 0.0, 13.0, 13.0, 13.0], "optB88-vdW": [-0.2, 0.01, 12.9, 12.9, 13.0], "RPBE": [-0.32, 0.0, 13.0, 13.1, 13.1], "bonds_at_the_saddle": "Si–Cl 2.83 Å", "log10_prefactor": 13.0}, {"step": "MoI3* → MoI2* + I*", "rev-vdW-DF2": [0.29, 0.56, 6.4, 7.4, 8.1], "r²SCAN+rVV10": [0.29, 0.56, 6.4, 7.4, 8.1], "optB88-vdW": [0.26, 0.57, 6.3, 7.3, 8.1], "RPBE": [0.21, 0.57, 6.3, 7.4, 8.1], "bonds_at_the_saddle": "Mo–I 5.69 Å", "log10_prefactor": 12.4}, {"step": "SiCl2* → SiCl* + Cl*", "times": "2", "rev-vdW-DF2": [-0.3, 0.13, 11.4, 11.7, 11.8], "r²SCAN+rVV10": [-0.27, 0.17, 11.0, 11.3, 11.5], "optB88-vdW": [-0.32, 0.12, 11.5, 11.7, 11.9], "RPBE": [-0.35, 0.15, 11.2, 11.5, 11.7], "bonds_at_the_saddle": "Cl–Si 2.73 Å", "log10_prefactor": 12.8}, {"step": "MoI2* → MoI* + I*", "rev-vdW-DF2": [0.67, 0.78, 4.4, 5.9, 6.9], "r²SCAN+rVV10": [0.75, 0.94, 2.8, 4.5, 5.7], "optB88-vdW": [0.64, 0.76, 4.6, 6.0, 7.0], "RPBE": [0.61, 0.79, 4.4, 5.8, 6.8], "bonds_at_the_saddle": "Mo–I 3.81 Å", "log10_prefactor": 12.7}, {"step": "SiCl* → Cl* + Si*", "times": "2", "rev-vdW-DF2": [-0.42, 0.04, 11.9, 12.0, 12.0], "r²SCAN+rVV10": [-0.35, 0.18, 10.4, 10.7, 11.0], "optB88-vdW": [-0.45, 0.02, 12.1, 12.1, 12.2], "RPBE": [-0.19, 0.29, 9.3, 9.8, 10.2], "bonds_at_the_saddle": "Si–Cl 2.66 Å", "log10_prefactor": 12.3}, {"step": "SiCl3* + Cl* → SiCl4*", "times": "6", "rev-vdW-DF2": [0.46, 0.75, 4.3, 5.7, 6.7], "r²SCAN+rVV10": [0.47, 0.72, 4.6, 5.9, 6.9], "optB88-vdW": [0.45, 0.73, 4.5, 5.9, 6.9], "RPBE": [0.51, 0.75, 4.3, 5.7, 6.7], "bonds_at_the_saddle": "Si–Cl 4.05 Å", "log10_prefactor": 12.3}, {"step": "SiCl4* → SiCl4(g)", "times": "6", "rev-vdW-DF2": [1.82, 1.82, -3.1, 0.2, 2.4], "r²SCAN+rVV10": [1.62, 1.62, -0.9, 1.9, 3.9], "optB88-vdW": [1.85, 1.85, -3.3, -0.1, 2.2], "RPBE": [0.37, 0.37, 12.5, 13.0, 13.1], "log10_prefactor": 16.2}, {"step": "MoI* → Mo* + I*", "rev-vdW-DF2": [0.58, 0.71, 5.2, 6.5, 7.4], "r²SCAN+rVV10": [0.72, 0.86, 3.6, 5.2, 6.3], "optB88-vdW": [0.55, 0.69, 5.4, 6.7, 7.6], "RPBE": [0.57, 0.7, 5.3, 6.6, 7.5], "bonds_at_the_saddle": "Mo–I 3.88 Å", "log10_prefactor": 12.8}, {"step": "SiCl3* + I* → SiCl3I*", "times": "3", "rev-vdW-DF2": [0.46, 0.61, 5.9, 7.0, 7.8], "r²SCAN+rVV10": [0.49, 0.68, 5.1, 6.4, 7.3], "optB88-vdW": [0.44, 0.63, 5.7, 6.9, 7.7], "RPBE": [0.5, 0.77, 4.2, 5.6, 6.6], "bonds_at_the_saddle": "Si–I 2.90 Å", "log10_prefactor": 12.4}, {"step": "SiCl3I* → SiCl3I(g)", "times": "4", "rev-vdW-DF2": [2.3, 2.3, -7.2, -3.1, -0.3], "r²SCAN+rVV10": [2.12, 2.12, -5.3, -1.6, 1.1], "optB88-vdW": [2.32, 2.32, -7.4, -3.3, -0.4], "RPBE": [0.76, 0.76, 9.2, 10.5, 11.3], "log10_prefactor": 17.1}, {"step": "2 H* → H2*", "times": "6", "rev-vdW-DF2": [-0.14, 0.15, 11.0, 11.3, 11.5], "r²SCAN+rVV10": [-0.21, 0.1, 11.5, 11.7, 11.8], "optB88-vdW": [-0.1, 0.22, 10.3, 10.7, 11.0], "RPBE": [-0.2, 0.11, 11.4, 11.6, 11.8], "bonds_at_the_saddle": "H–H 1.38 Å", "log10_prefactor": 12.6}, {"step": "H2* → H2(g)", "times": "6", "rev-vdW-DF2": [0.61, 0.61, 8.6, 9.6, 10.3], "r²SCAN+rVV10": [0.69, 0.69, 7.7, 8.9, 9.7], "optB88-vdW": [0.55, 0.55, 9.3, 10.1, 10.7], "RPBE": [0.38, 0.38, 11.1, 11.6, 12.0], "log10_prefactor": 15.0}, {"step": "Mo* → Mo(s)", "reaction_energy_eV": {"rev-vdW-DF2": -1.89, "r²SCAN+rVV10": -2.04, "optB88-vdW": -1.8, "RPBE": -1.8}}, {"step": "1/2 Mo(s) + Si* → 1/2 MoSi2(s)", "times": "2", "reaction_energy_eV": {"rev-vdW-DF2": -0.36, "r²SCAN+rVV10": -0.43, "optB88-vdW": -0.25, "RPBE": -0.44}}]}]}, "competing_reactions": {"fastest_steps_of_each_reactant_and_ligand": {"MoI4*": [{"step": "MoI4* → MoI3* + I*", "rev-vdW-DF2": [0.32, 0.53, 7.4, 8.4, 9.1], "r²SCAN+rVV10": [0.51, 0.58, 6.9, 7.9, 8.7], "optB88-vdW": [0.26, 0.47, 8.1, 8.9, 9.5], "RPBE": [0.15, 0.5, 7.8, 8.7, 9.3], "bonds_at_the_saddle": "Mo–I 4.63 Å", "log10_prefactor": 13.1}, {"step": "MoI4* + SiCl3* → MoI3* + SiCl3I*", "values": "as above"}, {"step": "MoI4* + Si* → MoI3* + SiI*", "rev-vdW-DF2": [0.68, -0.1, 2.2, 3.8], "r²SCAN+rVV10": [0.93, 1.2, 0.0, 2.2, 3.8], "optB88-vdW": [0.66, 1.17, 0.3, 2.5, 4.1], "RPBE": [0.51, 1.0, 2.2, 4.1, 5.4], "bonds_at_the_saddle": "Mo–I 5.26 Å, I–Si 2.50 Å", "log10_prefactor": 12.8}, {"step": "MoI4* → MoI4(g)", "rev-vdW-DF2": [6.08, 6.08, -44.9, -33.8, -26.0], "r²SCAN+rVV10": [6.12, 6.12, -45.3, -34.1, -26.3], "optB88-vdW": [5.9, 5.9, -42.9, -32.2, -24.6], "RPBE": [3.82, 3.82, -20.8, -13.9, -9.1], "log10_prefactor": 19.7}], "SiHCl3*": [{"step": "SiHCl3* → SiHCl2* + Cl*", "rev-vdW-DF2": [-0.27, 0.19, 10.8, 11.1, 11.4], "r²SCAN+rVV10": [-0.12, 0.21, 10.5, 10.9, 11.2], "optB88-vdW": [-0.31, 0.18, 10.9, 11.3, 11.5], "RPBE": [-0.05, 0.2, 10.7, 11.1, 11.3], "bonds_at_the_saddle": "Cl–Si 3.35 Å", "log10_prefactor": 12.8}, {"step": "SiHCl3* → SiCl3* + H*", "values": "as above"}, {"step": "SiHCl3* → SiHCl3(g)", "rev-vdW-DF2": [1.82, 1.82, -2.5, 0.8, 3.0], "r²SCAN+rVV10": [1.82, 1.82, -2.5, 0.8, 3.1], "optB88-vdW": [1.77, 1.77, -1.9, 1.2, 3.4], "RPBE": [0.67, 0.67, 9.8, 10.9, 11.7], "log10_prefactor": 16.8}], "H2*": [{"step": "H2* → 2 H*", "rev-vdW-DF2": [0.14, 0.29, 10.7, 11.1, 11.4], "r²SCAN+rVV10": [0.21, 0.31, 10.4, 10.9, 11.2], "optB88-vdW": [0.1, 0.32, 10.4, 10.8, 11.2], "RPBE": [0.2, 0.31, 10.5, 10.9, 11.2], "bonds_at_the_saddle": "H–H 1.38 Å", "log10_prefactor": 13.6}, {"step": "H2* → H2(g)", "values": "as above"}, {"step": "H2* + I* → HI* + H*", "rev-vdW-DF2": [1.32, 1.33, -1.0, 1.3, 3.0], "r²SCAN+rVV10": [1.43, 1.44, -2.2, 0.3, 2.1], "optB88-vdW": [1.34, 1.35, -1.2, 1.2, 2.8], "RPBE": [1.34, 1.36, -1.4, 1.0, 2.7], "bonds_at_the_saddle": "H–H 2.19 Å, H–I 1.67 Å", "log10_prefactor": 13.0}]}, "the_precursor_alone": {"about": "One dose and purge of the precursor on the clean face at 400 °C, in rev-vdW-DF2's simulation.", "gases_given_off_less_taken_up_per_nm2": {"MoI4(g)": -4.6, "I2(g)": 1.1, "I(g)": 0.072, "SiI4(g)": 0.066, "MoI3(g)": 0.053}, "left_on_each_nm2": {"SiI3*": 2.4, "MoI4*": 1.9, "SiI2*": 0.22, "MoI3*": 0.091}, "doubt": "For its gases to leave at 400 °C, the model's crowding has to weaken their binding: I2's by at least 1.3 eV. On a real face they may stay, or react in another way.", "one_of_its_routes": "MoI4(g) → MoI4*", "steps": [{"step": "MoI4(g) → MoI4*", "values": "as above"}]}, "by_thermodynamics": {"about": "Each reactant's most favourable overall reaction by itself or with the film, whatever its rate, among the calculated solids and this network's gases, by rev-vdW-DF2's free energy at 300 °C.", "MoI4": {"reaction": "8/7 MoSi2(s) + MoI4(g) → 3/7 Mo5Si3(s) + SiI4(g)", "electronic energy, and free energy at 200, 300 and 400 °C with each gas at 1 bar, in eV": {"rev-vdW-DF2": [-1.22, -1.12, -1.11, -1.08], "r²SCAN+rVV10": [-0.94, -0.85, -0.83, -0.81], "optB88-vdW": [-1.18, -1.09, -1.07, -1.05], "RPBE": [-0.91, -0.82, -0.8, -0.78]}, "agreement": "The functionals agree on the sign at 300 °C, where they differ by up to 0.31 eV, or 33% of its mean size."}, "SiHCl3": {"reaction": "SiHCl3(g) → 1/4 Si(s) + 3/4 SiCl4(g) + 1/2 H2(g)", "electronic energy, and free energy at 200, 300 and 400 °C with each gas at 1 bar, in eV": {"rev-vdW-DF2": [-0.01, -0.08, -0.09, -0.1], "r²SCAN+rVV10": [0.0, -0.07, -0.08, -0.09], "optB88-vdW": [0.0, -0.06, -0.07, -0.09], "RPBE": [0.08, 0.01, 0.0, -0.01]}, "agreement": "The functionals disagree on the sign at 300 °C, where they differ by up to 0.09 eV."}, "H2": "none"}, "decomposition_in_the_gas": {"method": "Single points in Gaussian bases in our DFT code, on PBE0-D3(BJ) structures, for the single steps that a search with the learned potential OrbMol-v2 found likeliest. Saddles have transition-state theory's rates, and bonds that break without one a ceiling, from rejoining at every collision. The rates are for 10 Pa of the vapour in 100 Pa of N2, and are forward ones alone, so less is lost where the products rejoin. Surfaces, chains and routes of several steps aren't counted, and can be far faster. Against 5 measured rates of silanes' and aluminium alkyls' eliminations at high pressure, the rates were off by a mean factor of 18.1 in ωB97M-V, 19.8 in PBE0-D3(BJ) and 86.0 in r²SCAN-D4. As free-energy barriers, in ωB97M-V, 8 differences between them of over 0.2 eV (0.68 on average) were 29% off, and 100% had the right sign. So ωB97M-V missed our pass mark (tenfold, with differences under 50% off and 85% right in sign). No transition metal's rate was checked, nor the slowing at low pressure. These rates aren't in the simulation.", "MoI4": {"fastest_at_400_°C": "MoI4 → MoI3 + I", "doubts": ["Some of these results are doubtful; see the notes after them."], "log10 of a ceiling on the calculated channels' forward rate per second at 200, 300 and 400 °C": {"ωB97M-V": [-5.8, -2.7, -0.6], "PBE0-D3(BJ)": [-8.7, -5.0, -2.5], "r²SCAN-D4": [-10.2, -6.2, -3.5], "ωB97M(2)": [-9.8, -5.8, -3.2], "CCSD(T)": [-8.4, -4.8, -2.3]}, "notes_on_the_results": {"doubts": ["ωB97M-V's energy of MoI4 → MoI3 + I is 27 kJ/mol below CCSD(T)'s 251 (both electronic), so the main value is unsure."]}}, "SiHCl3": {"fastest_at_400_°C": "SiHCl3 → SiCl2 + HCl", "log10 of the calculated channels' forward rate per second at 200, 300 and 400 °C": {"ωB97M-V": [-18.0, -12.5, -8.6], "PBE0-D3(BJ)": [-16.2, -11.0, -7.4], "r²SCAN-D4": [-15.6, -10.5, -7.0], "ωB97M(2)": [-18.8, -13.1, -9.2], "CCSD(T)": [-18.4, -12.8, -8.9]}}, "H2": {"fastest_at_400_°C": "H2 → 2 H", "log10 of a ceiling on the calculated channels' forward rate per second at 200, 300 and 400 °C": {"ωB97M-V": [-39.8, -31.6, -25.8], "PBE0-D3(BJ)": [-38.0, -30.1, -24.5], "r²SCAN-D4": [-39.4, -31.3, -25.6], "ωB97M(2)": [-39.8, -31.6, -25.8], "CCSD(T)": [-40.2, -31.9, -26.1]}}}}, "simulated_growth": {"about": "Simulated every 25 °C. Growth is the metal's atoms a nm² in the last cycle, and counts from 0.15. It's unlimited, as in chemical vapour deposition, if it's over 30 or if a dose of the precursor by itself still deposits over a quarter as much after 200 to 1,900 s of it, on the shared steps, which lack any traps or routes that this cycle's add. That deposit may then still be changing, by tenfold or more. What one reactant deposits otherwise is named at about that share, and etching is a net loss of the metal. Such rates assume an endless supply of gas. Self-limited growth needn't be saturated, since the cycle may clear the residues that stop a reactant by itself. A window is where growth is self-limited, the metal's share of the deposit is within 9 at.% of the film's, the precursor doesn't go on depositing with its residues, and no foreign solid is named. One is named only if it's favoured at the end of every dose (in unlimited growth, of the precursor's), among the elements and the incomplete set of compounds, nearly all binary, that were calculated. The face also has to hold over one atom a nm² of each of its foreign elements, even if only in whole ligands, so a solid may be favoured within a window too. Of several, the one that gains most for each of its atoms is named, though another may be more stable. Where the cycles swing, and no solid passes that test in all of them, one that passes it in over half of them is named. Wherever growth passed those tests as self-limited, up to five cycles were also run with the precursor's dose 100 times as long, and likewise with that of any co-reactant with Al or Zn. The precursor's part of a deposit is its metal, and that co-reactant's is all the rest. Unless that part was then under 4.5 atoms a nm², or under 7.5 times the usual growth, whole runs followed with the dose 10 and 100 times as long, and one that swings gives its mean. A rise from one length to the next is steep if each usual dose's length adds over 0.15 atoms a nm², and over a quarter of the usual growth. Growth doesn't count as self-limited where that part passes 45 atoms a nm² (80 for the precursor on a metal, with a co-reactant of Si or B, or with one of Al or Zn where the precursor alone deposits under 0.15) with or after a steep rise, even if it then levels off. Where the hundredfold dose gave under 45, but over 13.5 and over 22.5 times the usual growth, a dose 1,000 times as long was run too, which counts only if its own rise is steep. All those runs start from the clean face, which a longer dose can poison sooner, so a rise can be missed. The amounts are given up to 400 °C, and not for the further runs. All four functionals put every checked deposition from a halide, a carbonyl or RuO4 too far uphill, by about half of its enthalpy's mean size, so a lack of growth, or etching, may be false even where they agree.", "doubt": "Any metal from the precursor by itself grows at this compound face's rates, though it would soon cover the face, so such growth may be false. MoI3 leaves as fast as its vapour pressure in the model allows at 400 to 475 °C in rev-vdW-DF2; 425 to 575 °C in r²SCAN+rVV10; 425 to 500 °C in optB88-vdW. That rate is an upper bound, and the pressure can be several powers of ten off, so any etching, onset or end of growth there is unsure. In rev-vdW-DF2 MoI4's dose is over 10,000 times its vapour pressure at 50 to 75 °C, so it would probably just condense there. The model doesn't let it, so any growth there may be false.", "rev-vdW-DF2": {"outcomes": {"50 to 175 °C": "no growth of MoSi2", "425 to 475 °C": "unlimited growth", "500 °C": "unlimited growth; a dose converts or removes nearly all of the main solid within reach, so the amounts may depend on that assumed depth", "525 to 650 °C": "unlimited growth"}, "°C": [100, 150, 200, 250, 300, 350, 400], "Mo in a cycle": [0, 0.016, 0.61, 2.4, 2.5, 3.0, 5.8], "Si in a cycle": [0, 0.031, 1.2, 4.7, 5.1, 6.0, 12], "Mo from the precursor alone": [0, 0, 0.023, 0, 0, 0.06, 0.59], "atoms a nm² in a cycle with longer doses of MoI4": {"400 °C": {"times as long": [1, 10, 100], "Mo": [5.8, 11, 56], "Si": [12, 21, 110]}}, "at_175_°C_where_the_cycles_give_no_growth": {"left_on_each_nm2": {"Si*": 12, "MoI3*": 2.0, "SiClI2*": 0.28, "MoI4*": 0.24}, "most_limiting_step": "SiCl2* → SiCl2(g), in the dose and purge of SiHCl3. Its barrier on the bare face is 2.53 eV. Made ten times faster both ways, it raises the growth a few cycles later from 0.063 to 0.27, the most of 14 tried that pile up no residue. Over the last 20 of 200 more cycles the mean growth is 0.26 with that haste, and 0.063 without."}}, "r²SCAN+rVV10": {"°C": [100, 150, 200, 250, 300, 350, 400], "Mo in a cycle": [0, 0, 0, 0.12, 0.59, 2.1, 2.5], "Si in a cycle": [0, 0, 0.0079, 0.25, 1.2, 4.2, 5.1], "Mo from the precursor alone": [0, 0, 0, 0.011, 0.005, 0, 0.013], "at_250_°C_where_the_cycles_give_no_growth": {"left_on_each_nm2": {"Si*": 12, "MoI4*": 2.0, "SiI*": 0.28, "MoI3*": 0.15}, "most_limiting_step": "MoI4* + SiCl3* → MoI3* + SiCl3I*, in the dose and purge of SiHCl3. Its barrier on the bare face is 1.00 eV. Made ten times faster both ways, it raises the growth a few cycles later from 0.12 to 0.42, the most of 20 tried that pile up no residue. Over the last 20 of 200 more cycles the mean growth is 0.42 with that haste, and 0.12 without."}}, "optB88-vdW": {"°C": [100, 150, 200, 250, 300, 350, 400], "Mo in a cycle": [0, 0.16, 1.6, 2.4, 2.7, 4.2, 6.3], "Si in a cycle": [0, 0.32, 3.1, 4.9, 5.4, 8.4, 13], "Mo from the precursor alone": [0, 0, 0.0076, 0, 0, 0.068, 0.65], "atoms a nm² in a cycle with longer doses of MoI4": {"400 °C": {"times as long": [1, 10, 100], "Mo": [6.3, 15, 65], "Si": [13, 30, 130]}}, "at_125_°C_where_the_cycles_give_no_growth": {"left_on_each_nm2": {"Si*": 11, "MoI3*": 1.7, "SiCl*": 0.86, "MoI2*": 0.81}, "most_limiting_step": "SiCl2* → SiCl2(g), in the dose and purge of SiHCl3. Its barrier on the bare face is 2.46 eV. Made ten times faster both ways, it raises the growth a few cycles later from 0.015 to 0.063, the most of 18 tried that pile up no residue. Over the last 20 of 200 more cycles the mean growth is 0.063 with that haste, and 0.015 without."}}, "RPBE": {"outcomes": {"50 to 150 °C": "no growth of MoSi2", "325 °C": "self-limited growth; a dose converts or removes nearly all of the main solid within reach, so the amounts may depend on that assumed depth", "350 °C": "unlimited growth; a dose converts or removes nearly all of the main solid within reach, so the amounts may depend on that assumed depth", "375 to 650 °C": "unlimited growth, off the film's composition"}, "°C": [100, 150, 200, 250, 300, 350, 400], "Mo in a cycle": [0, 0, 0.63, 2.5, 2.9, 6.2, 24], "Si in a cycle": [0, 0.0084, 1.3, 4.9, 5.8, 12, 14], "Mo from the precursor alone": [0, 0, 0, 0.008, 0.24, 2.6, 24], "atoms a nm² in a cycle with longer doses of MoI4": {"325 °C": {"times as long": [1, 10, 100], "Mo": [4.1, 7.9, 42], "Si": [8.2, 16, 85]}}, "at_150_°C_where_the_cycles_give_no_growth": {"left_on_each_nm2": {"Si*": 12, "MoI3*": 1.7, "MoI4*": 0.54}, "most_limiting_step": "SiCl2* → SiCl2(g), in the dose and purge of SiHCl3. Its barrier on the bare face is 1.74 eV. Made ten times faster both ways, it raises the growth a few cycles later from 0.0042 to 0.045, the most of 34 tried that pile up no residue. Over the last 20 of 200 more cycles the mean growth is 0.045 with that haste, and 0.0042 without."}}, "rev-vdW-DF2, if every adsorbate crowds every other": {"50 to 325 °C": "no growth of MoSi2", "375 °C": "unlimited growth", "400 °C": "growth; the deposit rises steeply with a longer dose of MoI4, to several layers", "425 to 475 °C": "unlimited growth", "500 °C": "unlimited growth; a dose converts or removes nearly all of the main solid within reach, so the amounts may depend on that assumed depth", "525 to 650 °C": "unlimited growth"}, "rev-vdW-DF2, if a metal atom can join or leave the film with one halogen, as at a kink": {"50 to 175 °C": "no growth of MoSi2", "400 to 450 °C": "unlimited growth", "475 °C": "unlimited growth; a dose converts or removes nearly all of the main solid within reach, so the amounts may depend on that assumed depth", "500 to 650 °C": "unlimited growth"}}, "one_simulated_cycle": {"about": "Cycle 3 of rev-vdW-DF2's simulation at 300 °C, on each nm². Only the largest amounts are given.", "doses": [{"dose": "MoI4", "gases_given_off_less_taken_up": {"MoI4(g)": -2.5}, "left_after_its_purge": {"Si*": 10, "MoI4*": 1.9, "SiI3*": 0.48, "MoI3*": 0.24, "SiI2*": 0.093, "SiI*": 0.086}, "change_in_solids": {"MoSi2(s)": 0.37}}, {"dose": "SiHCl3", "gases_given_off_less_taken_up": {"SiHCl3(g)": -14000, "SiCl4(g)": 7100, "H2(g)": 7100, "SiCl2(g)": 7000, "SiCl3I(g)": 9.5, "SiH2Cl2(g)": 8.3, "SiCl2I2(g)": 0.12}, "left_after_its_purge": {"Si*": 11, "SiCl*": 0.34, "Cl*": 0.2}, "change_in_solids": {"MoSi2(s)": 2.2}}, {"dose": "H2", "gases_given_off_less_taken_up": {"HCl(g)": 0.54, "H2(g)": -0.27}, "left_after_its_purge": {"Si*": 12}, "change_in_solids": {}}]}, "simulated_window_up_to_400_°C": {"rev-vdW-DF2": "200 to 400 °C", "r²SCAN+rVV10": "275 to 400 °C", "optB88-vdW": "150 to 400 °C", "RPBE": "175 to 325 °C", "agreement": "All have one, and share 275 to 325 °C.", "rev-vdW-DF2, if every adsorbate crowds every other": "350 °C", "rev-vdW-DF2, if a metal atom can join or leave the film with one halogen, as at a kink": "200 to 375 °C"}}